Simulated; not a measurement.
{"formula": "Mg(OH)2", "space_group": "P-3m1", "property": "refractive index and optical absorption", "method": {"name": "r²SCAN+rVV10 by independent particles, moved to HSE06's gap, without excitons, local fields, phonons or spin–orbit coupling", "program": "dft", "known_error": "In our tests on 54 crystals with direct gaps over 1.2 eV, it missed the refractive index measured below the gap by 3% on average, while Abbe numbers were about a quarter too high, and absorption near the edge was often only half the measured."}, "notes": ["Local fields would lower the index and the absorption most for light polarised perpendicular to its layers. In our tests on four layered semiconductors, that index less the one within the layers was 0.2 to 0.6 too high, so a large birefringence may be half the real one, and a small one many times too small or of the wrong sign.", "The onsets share the error of HSE06's gap. In our tests on 19 crystals other than halides to which it gave over 6 eV, HSE06 missed the measured gap, mostly an edge of absorption, by 0.65 eV on average, and was usually too narrow.", "The remaining notes are on the crystal's structure and ground state.", "The gap in r²SCAN+rVV10 is typically 20 to 30% too narrow, by our tests."], "caution": "The crystal's structure or ground state is in some doubt; see the notes after the results.", "structure": {"cell": {"a": 3.134, "c": 4.612}, "sites": [["Mg", "1a", 0, 0, 0], ["O", "2d", "1/3", "2/3", 0.2249], ["H", "2d", "1/3", "2/3", 0.4333]], "relaxed_in": "r²SCAN+rVV10", "starting_structure": "a calculated one from the Materials Project"}, "values": {"refractive_index_at_long_wavelengths": 1.56, "electronic_permittivity": 2.43, "refractive_index_at_589_nm": 1.57, "refractive_index_at_589_nm_by_polarisation": {"across c": 1.56, "along c": 1.59}, "birefringence_at_long_wavelengths": 0.036, "birefringence_at_589_nm": 0.033, "abbe_number": 73, "onset_of_direct_absorption_at_1_per_μm_eV": 6.46, "onset_above_band_gap_eV": 0.01, "onset_of_direct_absorption_at_10_per_μm_eV": 7.21, "direct_absorption_at_589_nm_per_μm": 0, "efficiency_of_an_ideal_solar_cell_0.5_μm_thick_by_direct_absorption_percent": 0.0}, "measured": ["The measured refractive index is 1.581, for light polarised along c, on a powder (Swanson et al., NBS Circular 539, 1956).", "The measured refractive index is 1.561, for light polarised in the basal plane, on a powder (Swanson et al., NBS Circular 539, 1956).", "An index that is measured with visible or near-infrared light lies above its long-wavelength limit, and the more so the nearer the light is to the gap.", "Measured: electronic permittivity 2.5 (brucite, single crystal, along c, square of measured refractive index).", "Measured: refractive index 1.58 (brucite, at 589 nm).", "Measured: refractive index 1.559 (hexagonal, at 589 nm, in the basal plane, 298 K).", "Measured: refractive index 1.581 (brucite, single crystal, at 589 nm, along c).", "Measured: refractive index 1.566 (brucite, at 589 nm, in the basal plane).", "Measured: refractive index 1.581 (brucite, at 589 nm).", "Measured: refractive index 1.57 (brucite, at 589 nm, in the basal plane).", "Measured: refractive index 1.58 (brucite, single crystal, at 589 nm, along c).", "Measured: size of the birefringence 0.02 (brucite, at 589 nm, uniaxial positive).", "Measured: size of the birefringence 0.021 (brucite, optically positive)."], "ground_state": {"method": "r²SCAN+rVV10", "program": "dft", "energy_above_hull_meV_per_atom": 0, "magnetic_order": "none"}, "notes_on_the_results": {"notes": ["Every transition is moved up by 1.20 eV, which makes the least direct gap 6.45 eV, as in HSE06. That is also its band gap.", "The transition across r²SCAN+rVV10's least direct gap, at Γ, is allowed: its Kane energy 2|p|²/m is 5.99 eV, as a mean over polarisations (9.0 across c and 0.00 along c). That is summed over the 2 transitions within about 0.03 eV of the lowest.", "Some polarisation reaches 1 per μm at 6.45 eV, and at 7.72 eV all of them do, a spread of 1.27 eV. By axis, it is first reached at 6.45 eV across c and 7.72 eV along c.", "The remaining notes are on the crystal's structure and ground state.", "The crystal's relaxation began in space group C2 with 5 atoms in the primitive cell, and ended within 0.03 Å of the higher symmetry of space group P-3m1.", "Learned potentials relaxed some other structures of this formula and put them higher, and DFT didn't calculate them, so one may still be lower."]}, "run_times": {"this_property": ["HSE06 single point (5 atoms, 144 k-points): 5 s on 16 vCPUs (Intel Xeon).", "r²SCAN+rVV10 single point with independent-particle optics (5 atoms, 450 k-points, 24 bands, k·p interpolation between the k-points): 18 s on 4 vCPUs (Intel Xeon).", "r²SCAN+rVV10 single point with independent-particle optics (5 atoms, 450 k-points, 1 k-point for the optics, 9 empty bands): 13 s on 4 vCPUs (Intel Xeon).", "Together these used 3.4 vCPU-minutes."]}}